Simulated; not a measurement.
{"formula": "C14H6Br2O2", "space_group": "P-1", "property": "electric field gradients and quadrupole couplings", "method": {"name": "r²SCAN+rVV10", "program": "dft", "known_error": "In our tests on 74 crystals, 83 quadrupole couplings of various elements lay typically 10% from the measured ones, and within 25% four times in five, though small ones can be far off."}, "notes": ["The gradients are for atoms at rest. Vzz is the tensor's principal value of largest size. A coupling is the size of eQVzz/h, for the isotope's tabulated quadrupole moment Q (Stone, IAEA, INDC(NDS)-0833, 2021). A site's number counts its element's sites in the structure's order.", "Our tests had no ²H. Where water or a CH₃, NH₃ or NH₄ group turns, a measured coupling is an average, and can be far smaller."], "caution": "The crystal's structure or ground state is in some doubt; see the notes after the results.", "values": {"sites": {"C1": {"Vzz_1e21_V_per_m2": -3.45, "asymmetry": 0.57}, "C2": {"Vzz_1e21_V_per_m2": 3.32, "asymmetry": 0.22}, "C3": {"Vzz_1e21_V_per_m2": 3.23, "asymmetry": 0.23}, "C4": {"Vzz_1e21_V_per_m2": 3.25, "asymmetry": 0.19}, "C5": {"Vzz_1e21_V_per_m2": 2.06, "asymmetry": 0.32}, "C6": {"Vzz_1e21_V_per_m2": 2.88, "asymmetry": 0.3}, "C7": {"Vzz_1e21_V_per_m2": 3.16, "asymmetry": 0.16}, "C8": {"Vzz_1e21_V_per_m2": 4.53, "asymmetry": 0.13}, "C9": {"Vzz_1e21_V_per_m2": 3.31, "asymmetry": 0.21}, "C10": {"Vzz_1e21_V_per_m2": 2.74, "asymmetry": 0.36}, "C11": {"Vzz_1e21_V_per_m2": 2.09, "asymmetry": 0.31}, "C12": {"Vzz_1e21_V_per_m2": -3.45, "asymmetry": 0.53}, "C13": {"Vzz_1e21_V_per_m2": 4.52, "asymmetry": 0.14}, "C14": {"Vzz_1e21_V_per_m2": 3.22, "asymmetry": 0.22}, "H1": {"Vzz_1e21_V_per_m2": 2.83, "asymmetry": 0.04, "isotope": "2H", "quadrupole_coupling_size_MHz": 0.196, "highest_NQR_line_MHz": 0.149}, "H2": {"Vzz_1e21_V_per_m2": 2.81, "asymmetry": 0.04, "isotope": "2H", "quadrupole_coupling_size_MHz": 0.194, "highest_NQR_line_MHz": 0.148}, "H3": {"Vzz_1e21_V_per_m2": 2.74, "asymmetry": 0.06, "isotope": "2H", "quadrupole_coupling_size_MHz": 0.19, "highest_NQR_line_MHz": 0.145}, "H4": {"Vzz_1e21_V_per_m2": 2.79, "asymmetry": 0.08, "isotope": "2H", "quadrupole_coupling_size_MHz": 0.193, "highest_NQR_line_MHz": 0.148}, "H5": {"Vzz_1e21_V_per_m2": 2.85, "asymmetry": 0.06, "isotope": "2H", "quadrupole_coupling_size_MHz": 0.197, "highest_NQR_line_MHz": 0.151}, "H6": {"Vzz_1e21_V_per_m2": 2.83, "asymmetry": 0.04, "isotope": "2H", "quadrupole_coupling_size_MHz": 0.196, "highest_NQR_line_MHz": 0.149}, "O1": {"Vzz_1e21_V_per_m2": -18.5, "asymmetry": 0.39, "isotope": "17O", "quadrupole_coupling_size_MHz": 11.4, "highest_NQR_line_MHz": 3.33}, "O2": {"Vzz_1e21_V_per_m2": -18.4, "asymmetry": 0.37, "isotope": "17O", "quadrupole_coupling_size_MHz": 11.4, "highest_NQR_line_MHz": 3.33}, "Br1": {"Vzz_1e21_V_per_m2": 74.2, "asymmetry": 0.12, "Vzz_axis": "towards a neighbouring C", "isotope": "79Br", "quadrupole_coupling_size_MHz": 554, "highest_NQR_line_MHz": 278}, "Br2": {"Vzz_1e21_V_per_m2": 74.7, "asymmetry": 0.1, "Vzz_axis": "towards a neighbouring C", "isotope": "79Br", "quadrupole_coupling_size_MHz": 558, "highest_NQR_line_MHz": 279}}}, "structure": {"cell": {"a": 7.148, "b": 7.908, "c": 11.224, "alpha": 73.75, "beta": 76.39, "gamma": 64.57}, "sites": [["C", "2i", 0.1835, 0.2668, 0.2911], ["C", "2i", 0.1967, 0.3755, 0.3646], ["C", "2i", 0.2048, 0.0795, 0.339], ["C", "2i", 0.2261, 0.296, 0.489], ["C", "2i", 0.235, 0.9999, 0.4645], ["C", "2i", 0.2408, 0.1087, 0.5427], ["C", "2i", 0.2511, 0.1393, 0.7563], ["C", "2i", 0.2594, 0.7992, 0.5117], ["C", "2i", 0.2677, 0.0638, 0.8824], ["C", "2i", 0.2591, 0.0284, 0.6762], ["C", "2i", 0.2843, 0.8365, 0.7279], ["C", "2i", 0.2942, 0.8741, 0.9307], ["C", "2i", 0.2946, 0.7104, 0.6498], ["C", "2i", 0.3024, 0.7595, 0.855], ["H", "2i", 0.1852, 0.521, 0.3263], ["H", "2i", 0.1999, -0.0078, 0.2818], ["H", "2i", 0.2375, 0.3852, 0.5425], ["H", "2i", 0.2342, 0.2866, 0.7218], ["H", "2i", 0.2618, 0.1521, 0.9426], ["H", "2i", 0.3257, 0.6108, 0.8908], ["O", "2i", 0.2535, 0.7013, 0.4474], ["O", "2i", 0.3269, 0.5418, 0.6888], ["Br", "2i", 0.1364, 0.3773, 0.1224], ["Br", "2i", 0.3301, 0.7711, 0.1019]], "relaxed_in": "r²SCAN+rVV10", "starting_structure": "a measured one from the Crystallography Open Database"}, "ground_state": {"method": "r²SCAN+rVV10", "program": "dft", "energy_above_hull_meV_per_atom": 282, "magnetic_order": "none"}, "notes_on_the_results": {"notes": ["By Löwdin's projections, Br1's p orbital along the axis of Vzz holds 1.20 electrons, and the two across it 1.94 each on average; Br2's p orbital along the axis of Vzz holds 1.19 electrons, and the two across it 1.94 each on average. These counts move charge from anions to cations, so they compare only between sites with like neighbours, and to about 0.03 electron. In our tests such counts followed large changes of a gradient, but not always those of about 10%.", "The remaining notes are on the crystal's structure and ground state.", "In our tests on crystals of molecules, so narrow a gap in r²SCAN+rVV10 was typically 25 to 40% narrower than HSE06's, which may itself be too narrow."]}, "run_times": {"this_property": ["r²SCAN+rVV10 single point with electric field gradients (48 atoms, 90 k-points): 24 s on 16 vCPUs (AMD EPYC).", "r²SCAN+rVV10 single point (48 atoms, 90 k-points): 37 s on 16 vCPUs (AMD EPYC).", "Together these used 16 vCPU-minutes."]}}